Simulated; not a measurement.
{"formula": "CdPtSn2O6", "space_group": "Cmmm", "property": "relaxed structure and formation energy", "method": {"name": "r²SCAN", "program": "dft", "known_error": "On oxides and halides in our tests, it missed measured formation enthalpies by 0.07 eV per atom and volumes by 1% on average. Its competing phases and elements may have used any of our builds. Put on one zero, their energies agreed within 0.13 meV per atom in nine of ten, but about one magnetic run in fifty ended in another state."}, "notes": ["A learned potential took the relaxation's first steps, and DFT finished it. No distortion of lower symmetry was looked for, except any that an order of spins or orbitals brings, so the crystal may be unstable against one.", "The values with spin–orbit coupling rest on a further run, with no atom moved. All the others leave it out.", "The hull is built from a list of measured and predicted phases of these elements, in the same method. Most of those were relaxed by a learned potential and then loosely by DFT, which in a few left the potential's cell as it was.", "In our tests the cohesive energies of 22 transition metals missed by 0.4 eV per atom on average, and a compound carries its elements' errors in proportion.", "The states at the Fermi level are averaged over about 0.1 eV.", "A label such as O1 counts that element's sites, in the structure's order.", "The formation energy is relative to hcp Cd, fcc Pt, grey Sn and O₂ molecules.", "Our list of phases has no other structure of this formula, so none was compared."], "caution": "Some of these results are doubtful; see the notes after them.", "values": {"formation_energy_eV_per_atom": -1.464, "energy_above_hull_meV_per_atom": 34, "cohesive_energy_eV_per_atom": 4.5, "band_gap_eV": 0.0, "states_at_fermi_level_per_eV_per_atom": 0.07, "unenhanced_sommerfeld_coefficient_mJ_per_K2_per_mol_of_atoms": 0.16, "density_g_per_cm3": 8.45, "volume_Å3_per_atom": 12.59, "magnetic_order": "none", "formation_energy_with_spin_orbit_eV_per_atom": -1.457, "band_gap_with_spin_orbit_eV": 0.0, "states_at_fermi_level_with_spin_orbit_per_eV_per_atom": 0.08, "dimensions_of_bonding": 3, "is_polar": false, "nearest_neighbours_Å": {"Pt–O": 2.0, "Sn–O": 2.07, "Cd–O": 2.35}, "neighbours": {"Cd": "8 O (4 at 2.35 and 4 at 2.62 Å)", "Pt": "4 O at 2.00 Å [PtO₄ square, angles 84 to 96°]", "Sn": "6 O (2 at 2.07 and 4 at 2.09 Å) [SnO₆ octahedron, angles 78 to 102°]", "O1": "2 Sn at 2.07 Å (129° apart) and 2 Cd at 2.35 Å", "O2": "1 Pt at 2.00 Å, 2 Sn at 2.09 Å and 1 Cd at 2.62 Å"}, "shortest_distances_of_other_pairs_Å": {"Cd–Cd": 3.25, "Pt–Pt": 3.25, "Sn–Sn": 3.25, "Cd–Sn": 3.58, "Pt–Sn": 3.58, "Cd–Pt": 3.75}, "lowest_mixture_of_other_formulas": [{"formula": "SnO2", "space_group": "P4_2/mnm", "share_of_atoms": 0.48, "formation_energy_eV_per_atom": -1.869, "structure_is_from": "the Materials Project"}, {"formula": "Cd2SnO4", "space_group": "Pbam", "share_of_atoms": 0.28, "formation_energy_eV_per_atom": -1.549, "structure_is_from": "the Materials Project"}, {"formula": "CdPt3O6", "space_group": "Cmmm", "share_of_atoms": 0.2, "formation_energy_eV_per_atom": -0.839, "structure_is_from": "the Materials Project"}, {"formula": "Pt", "share_of_atoms": 0.04}], "energy_above_that_mixture_meV_per_atom": 34}, "structure": {"cell": {"a": 7.49, "b": 10.353, "c": 3.247}, "sites": [["Cd", "2a", 0, 0, 0], ["Pt", "2b", 0.5, 0, 0], ["Sn", "4f", 0.25, 0.25, 0.5], ["O", "4j", 0, 0.1639, 0.5], ["O", "8p", 0.1992, 0.3709, 0]], "relaxed_in": "r²SCAN", "before_relaxation": {"source": "a calculated one, made by putting other elements into a structure from the Materials Project or the Crystallography Open Database and relaxing it with the learned potential PET-OMat", "space_group": "Cmmm", "cell": {"a": 7.587, "b": 10.488, "c": 3.301}, "sites": [["Cd", "2a", 0, 0, 0], ["Pt", "2b", 0.5, 0, 0], ["Sn", "4f", 0.25, 0.25, 0.5], ["O", "4j", 0, 0.1624, 0.5], ["O", "8p", 0.1967, 0.3713, 0]]}}, "notes_on_the_results": {"notes": ["Through its 8 O, Cd shares edges with 2 Cd, 2 Pt and 8 Sn. Through its 4 O, Pt shares edges with 2 Cd, and corners with 8 Sn. Through its 6 O, Sn shares edges with 4 Cd and 2 Sn, and corners with 4 Pt and 2 Sn (Sn–O–Sn 129°).", "No lower state came from starting with parallel or opposed spins.", "It has no gap, as the valence and conduction bands overlap, by at least 0.48 eV.", "With spin–orbit coupling it has no gap, as the valence and conduction bands overlap by at least 0.56 eV. Without it there is none, as they overlap by at least 0.48 eV. The two overlaps come from different k-points, so a change in them needn't all be the coupling's.", "Its bands, in r²SCAN, touch or overlap only slightly, and that functional can close a real gap."]}, "run_times": {"relaxation_and_ground_state": ["The learned potential PET-MAD, first guess at the structure, which DFT may not use (10 atoms): 14 s on 4 vCPUs (AMD EPYC).", "r²SCAN single point, 9 runs: from 12 s (10 atoms, 160 k-points, light settings) to 43 s (10 atoms, 720 k-points) on 4 vCPUs (Intel Xeon), summing to 3.8 min.", "r²SCAN single point (20 atoms, 80 k-points, spin-polarised, light settings): 17 s on 16 vCPUs (Intel Xeon).", "r²SCAN relaxation (10 atoms, 300 k-points, 6 steps): 12 s on 16 vCPUs (Intel Xeon).", "r²SCAN single point with band energies, 2 runs (10 atoms, 360 k-points): 6 s (bands at 297 k-points) and 18 s (bands at 965 k-points) on 16 vCPUs.", "r²SCAN single point with band energies (10 atoms, 360 k-points, bands at 18 k-points): 16 s on 4 vCPUs (Intel Xeon).", "r²SCAN single point with density of states (10 atoms, 150 k-points, 1,200-point k-mesh for the density of states): 15 s on 16 vCPUs (Intel Xeon).", "r²SCAN+SOC single point with density of states (10 atoms, 150 k-points, 1,200-point k-mesh for the density of states): 13 s on 16 vCPUs (AMD EPYC).", "r²SCAN+SOC single point with band energies (10 atoms, 150 k-points, bands at 12 k-points): 10 s on 16 vCPUs (Intel Xeon).", "Together these used 41 vCPU-minutes."]}}